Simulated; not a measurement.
{"material": "amorphous Si₀.₅Ta₀.₅O₁.₉₃N₀.₂₁ on 4H-SiC", "family": "amorphous insulators on GaN and silicon carbide", "design": {"channel": "4H-SiC", "host": "Ta", "guest": "Si", "share": 0.5, "nitrogen": 0.1}, "what": "one cell of amorphous Si₀.₅Ta₀.₅O₁.₉₃N₀.₂₁", "formula": "Ta17N7O66Si17", "method": "Quenched from the melt with the learned potential PET-MAD, which also gave the vibrations, and relaxed with its cell in r²SCAN (our DFT code). The gap with vibrations is from one snapshot, so its difference from the gap at rest is noisy. A gap is at Γ. It passes over one filled level for every 20 anions, and up to as many empty ones that are spread over fewer than ten atoms. The optical permittivity is from r²SCAN in VASP.", "check_against_measurements": {"summary": "Barriers for holes were compared with 18 photoemission values from three groups, mostly of simple oxides on GaN. A change of insulator within one group's values was 0.63 eV off, against 1.03 eV for predicting no change, but among the metal oxides alone it was hardly better than predicting no change. Barriers for electrons failed the same check (1.6 eV off, no better than no change), and oxynitrides, the interface's own dipole and the other properties are unchecked.", "properties": {"barrier for holes": {"bar": "missed, with an error in a change of 0.63 eV, where 0.5 was allowed and predicting no change gives 1.03", "least_change_taken_as_resolved": "0.65 eV"}}, "failed": {"barrier for electrons": "an error in a change of 1.63 eV, against a bar of 0.50 and 1.60 for predicting no change"}}, "known_limit": "Against 12 measured cases on GaN and SiC, ten of this method's conduction edges were within about 0.8 eV, as often high as low. MgO's was about 3 eV too low, and that of an oxide of Al and Ti 1.5 eV too high. So a change in the barrier for electrons between insulators was no better than predicting none.", "caveats": ["By our own rule, a cell is partly crystallised if its cations' strongest Bragg peak is over half a perfect crystal's. Glassy ones have 0.15 to 0.4 of it, and some lie between.", "The hybrid's gaps of these glasses can miss those of real films by about 2 eV either way. Silica's is 9.9 eV against a measured 8.9 (Afanas'ev and Stesmans, 2000), and MgO's barriers on GaN are 2.3 eV for holes and 0.1 for electrons, against a measured 1.2 and 2.8 (Supardan and colleagues, 2019)."], "quench_ps": 13.8, "partly_crystallised": false, "density_g_cm3": 4.426, "optical_permittivity_zz": 2.985, "gap_ev": {"r2scan": 3.679, "hse06": 4.625, "dielectric_dependent_pbe0": 6.119, "dielectric_dependent_pbe0_with_vibrations": 6.288}, "cations": {"Si": {"anions_around": 3.941, "median_bond_angstrom": 1.627}, "Ta": {"anions_around": 5.588, "median_bond_angstrom": 1.947}}, "largest_force_left_ev_angstrom": 0.02, "structure_from_learned_potential": {"lattice_angstrom": [[12.093, 0.0, 0.0], [0.0, 12.093, 0.0], [0.0, 0.0, 12.093]], "sites_fractional": [["O", 0.3337, 0.6501, 0.294], ["O", 0.6125, 0.8141, 0.7785], ["O", 0.1882, 0.1079, 0.441], ["O", 0.3927, 0.1613, 0.5334], ["O", 0.4349, 0.1357, 0.9882], ["O", 0.1898, 0.3317, 0.5794], ["O", 0.4883, 0.0293, 0.3505], ["O", 0.811, 0.2468, 0.3328], ["Ta", 0.1332, 0.7076, 0.564], ["O", 0.7102, 0.6064, 0.0031], ["Ta", 0.4457, 0.1866, 0.3614], ["O", 0.4267, 0.1859, 0.2013], ["N", 0.3334, 0.9893, 0.16], ["Ta", 0.7082, 0.6977, 0.7391], ["Ta", 0.7456, 0.184, 0.6918], ["O", 0.6734, 0.1163, 0.816], ["Si", 0.3025, 0.7562, 0.772], ["O", 0.2315, 0.477, 0.367], ["O", 0.5957, 0.5774, 0.8025], ["O", 0.6768, 0.6841, 0.5949], ["Si", 0.9232, 0.435, 0.0424], ["Si", 0.6921, 0.3029, 0.3099], ["Ta", 0.3703, 0.8144, 0.5258], ["O", 0.6761, 0.3163, 0.174], ["O", 0.2662, 0.1341, 0.711], ["N", 0.5797, 0.2479, 0.3683], ["Si", 0.2934, 0.422, 0.8712], ["O", 0.3758, 0.8249, 0.6818], ["O", 0.1801, 0.8332, 0.2143], ["N", 0.0515, 0.4178, 0.0348], ["Si", 0.0981, 0.1379, 0.3442], ["O", 0.2311, 0.3879, 0.1729], ["O", 0.1274, 0.9523, 0.0513], ["O", 0.0374, 0.8456, 0.8282], ["Ta", 0.6568, 0.9862, 0.5141], ["O", 0.7209, 0.3326, 0.7341], ["Si", 0.5721, 0.9017, 0.0613], ["N", 0.4676, 0.042, 0.736], ["O", 0.7972, 0.5647, 0.7758], ["Si", 0.9548, 0.8396, 0.7223], ["O", 0.8854, 0.1582, 0.7557], ["O", 0.6034, 0.153, 0.5906], ["O", 0.3452, 0.8594, 0.369], ["Ta", 0.4472, 0.9048, 0.2658], ["Ta", 0.617, 0.7577, 0.4546], ["Si", 0.4767, 0.153, 0.6427], ["Si", 0.1948, 0.9624, 0.1699], ["O", 0.9453, 0.9654, 0.6757], ["O", 0.8348, 0.7887, 0.7542], ["O", 0.2257, 0.4509, 0.7587], ["Ta", 0.3638, 0.1564, 0.8463], ["O", 0.5604, 0.9491, 0.9389], ["Si", 0.4743, 0.5804, 0.8649], ["Ta", 0.719, 0.4481, 0.8421], ["O", 0.8489, 0.4738, 0.1466], ["O", 0.6107, 0.4163, 0.9581], ["O", 0.3304, 0.2974, 0.3592], ["O", 0.4989, 0.4987, 0.3746], ["N", 0.6132, 0.5504, 0.1871], ["O", 0.4816, 0.8135, 0.1135], ["O", 0.3417, 0.4755, 0.5668], ["O", 0.1502, 0.5893, 0.1527], ["Ta", 0.1888, 0.6873, 0.2672], ["Si", 0.1672, 0.4684, 0.0843], ["O", 0.4729, 0.6855, 0.4849], ["O", 0.1298, 0.5449, 0.582], ["O", 0.4512, 0.2468, 0.7351], ["O", 0.7501, 0.0572, 0.4062], ["O", 0.1258, 0.0529, 0.243], ["O", 0.6779, 0.6343, 0.3799], ["Si", 0.8445, 0.1521, 0.4208], ["Ta", 0.1475, 0.9431, 0.8989], ["O", 0.1203, 0.2693, 0.3164], ["O", 0.289, 0.6714, 0.5065], ["O", 0.5434, 0.011, 0.138], ["O", 0.9723, 0.1209, 0.3899], ["N", 0.5265, 0.8928, 0.5203], ["O", 0.2562, 0.8305, 0.8724], ["O", 0.5687, 0.8119, 0.3076], ["Ta", 0.7001, 0.4425, 0.0863], ["O", 0.1044, 0.6901, 0.395], ["O", 0.1983, 0.7021, 0.7102], ["Si", 0.9909, 0.0823, 0.7226], ["O", 0.0642, 0.0609, 0.8316], ["Ta", 0.363, 0.5506, 0.4297], ["O", 0.71, 0.9895, 0.6605], ["O", 0.2676, 0.0429, 0.8961], ["O", 0.4919, 0.6283, 0.9895], ["O", 0.9986, 0.7637, 0.6199], ["O", 0.2115, 0.8474, 0.5427], ["Ta", 0.5973, 0.9776, 0.7901], ["Si", 0.2247, 0.356, 0.3026], ["Ta", 0.2075, 0.1797, 0.5809], ["Si", 0.6227, 0.5272, 0.3267], ["O", 0.2915, 0.2885, 0.8886], ["Si", 0.4261, 0.0879, 0.1128], ["O", 0.2505, 0.4877, 0.9796], ["O", 0.6789, 0.8217, 0.0733], ["O", 0.7373, 0.8585, 0.4755], ["O", 0.7056, 0.4284, 0.3548], ["O", 0.8232, 0.1891, 0.55], ["O", 0.421, 0.4596, 0.8556], ["Si", 0.2198, 0.4565, 0.6256], ["O", 0.0629, 0.1436, 0.6271], ["Ta", 0.6036, 0.6748, 0.0857], ["N", 0.8208, 0.4029, 0.9543], ["O", 0.3881, 0.6639, 0.8113]]}, "structure_after_r2scan": {"lattice_angstrom": [[12.025, -0.247, 0.178], [-0.247, 12.23, -0.032], [0.178, -0.032, 12.017]], "sites_fractional": [["O", 0.3301, 0.6529, 0.2992], ["O", 0.6087, 0.8101, 0.7699], ["O", 0.1812, 0.1054, 0.4428], ["O", 0.3901, 0.1643, 0.5314], ["O", 0.4338, 0.1378, 0.9857], ["O", 0.1871, 0.3288, 0.578], ["O", 0.5007, 0.0381, 0.3514], ["O", 0.8166, 0.2674, 0.3466], ["Ta", 0.1327, 0.6977, 0.5712], ["O", 0.7113, 0.6163, 0.9943], ["Ta", 0.4542, 0.1923, 0.3578], ["O", 0.4474, 0.1886, 0.1973], ["N", 0.3361, 0.9941, 0.1659], ["Ta", 0.7031, 0.6945, 0.7348], ["Ta", 0.7459, 0.1668, 0.6987], ["O", 0.6595, 0.1021, 0.8217], ["Si", 0.2997, 0.7483, 0.7796], ["O", 0.2388, 0.4689, 0.3717], ["O", 0.5912, 0.5779, 0.7994], ["O", 0.6818, 0.6929, 0.587], ["Si", 0.9297, 0.4444, 0.0343], ["Si", 0.7013, 0.3213, 0.314], ["Ta", 0.3728, 0.8141, 0.5313], ["O", 0.6926, 0.3322, 0.1762], ["O", 0.2616, 0.1427, 0.7138], ["N", 0.5849, 0.2644, 0.371], ["Si", 0.2912, 0.4157, 0.8734], ["O", 0.3783, 0.8172, 0.6892], ["O", 0.1822, 0.8334, 0.2215], ["N", 0.0523, 0.406, 0.0431], ["Si", 0.0966, 0.1358, 0.3446], ["O", 0.2359, 0.3877, 0.1731], ["O", 0.1295, 0.9469, 0.0576], ["O", 0.0375, 0.836, 0.8333], ["Ta", 0.6529, 0.0012, 0.5068], ["O", 0.7241, 0.3162, 0.7402], ["Si", 0.5569, 0.8999, 0.0495], ["N", 0.4559, 0.0416, 0.7276], ["O", 0.7891, 0.5582, 0.7534], ["Si", 0.9547, 0.8294, 0.7294], ["O", 0.8816, 0.1404, 0.7636], ["O", 0.6012, 0.1524, 0.5866], ["O", 0.3507, 0.8634, 0.3744], ["Ta", 0.4536, 0.9115, 0.2687], ["Ta", 0.625, 0.7679, 0.4518], ["Si", 0.4733, 0.1531, 0.6389], ["Si", 0.1968, 0.9609, 0.1749], ["O", 0.9469, 0.9527, 0.6812], ["O", 0.8324, 0.7808, 0.7672], ["O", 0.2242, 0.4415, 0.7618], ["Ta", 0.3623, 0.1579, 0.8459], ["O", 0.5245, 0.9347, 0.9271], ["Si", 0.4701, 0.5776, 0.8653], ["Ta", 0.7228, 0.4422, 0.8338], ["O", 0.8552, 0.4996, 0.1319], ["O", 0.6162, 0.4189, 0.9578], ["O", 0.3352, 0.2927, 0.3516], ["O", 0.503, 0.5102, 0.3748], ["N", 0.617, 0.5575, 0.1826], ["O", 0.4739, 0.8136, 0.1204], ["O", 0.3428, 0.4775, 0.5693], ["O", 0.1506, 0.5832, 0.1568], ["Ta", 0.1874, 0.6868, 0.2681], ["Si", 0.1683, 0.464, 0.0889], ["O", 0.4774, 0.6953, 0.4836], ["O", 0.1293, 0.5367, 0.5884], ["O", 0.455, 0.2458, 0.7348], ["O", 0.7409, 0.07, 0.3859], ["O", 0.125, 0.0501, 0.2448], ["O", 0.684, 0.652, 0.3686], ["Si", 0.8403, 0.1581, 0.4163], ["Ta", 0.1476, 0.9356, 0.9036], ["O", 0.1234, 0.2657, 0.3173], ["O", 0.2919, 0.6694, 0.5143], ["O", 0.5454, 0.0117, 0.1259], ["O", 0.9662, 0.1227, 0.3838], ["N", 0.5273, 0.9005, 0.5234], ["O", 0.254, 0.8234, 0.8802], ["O", 0.5753, 0.8257, 0.3068], ["Ta", 0.705, 0.4557, 0.0827], ["O", 0.1075, 0.6803, 0.4011], ["O", 0.1942, 0.695, 0.7174], ["Si", 0.9903, 0.0698, 0.7305], ["O", 0.0624, 0.0499, 0.8385], ["Ta", 0.364, 0.5538, 0.4315], ["O", 0.7044, 0.9963, 0.6574], ["O", 0.2695, 0.0352, 0.8898], ["O", 0.4892, 0.6259, 0.9907], ["O", 0.9967, 0.7517, 0.627], ["O", 0.2128, 0.8395, 0.5511], ["Ta", 0.5782, 0.969, 0.7805], ["Si", 0.2306, 0.3522, 0.3024], ["Ta", 0.2049, 0.1795, 0.5819], ["Si", 0.6279, 0.5402, 0.3229], ["O", 0.2877, 0.2844, 0.8945], ["Si", 0.4316, 0.0899, 0.1108], ["O", 0.2502, 0.4862, 0.9801], ["O", 0.668, 0.8295, 0.0505], ["O", 0.7387, 0.8771, 0.4719], ["O", 0.712, 0.448, 0.3547], ["O", 0.8208, 0.1741, 0.5516], ["O", 0.4209, 0.4544, 0.8557], ["Si", 0.219, 0.4515, 0.6282], ["O", 0.0599, 0.1366, 0.6333], ["Ta", 0.604, 0.6797, 0.0786], ["N", 0.8296, 0.4177, 0.9428], ["O", 0.3801, 0.6552, 0.8172]]}, "run_times": ["r²SCAN and HSE06 on the channel's crystal in our DFT code (8 atoms): 8 s on 16 vCPUs (Intel Xeon).", "melt, quench and vibrations of the glass with PET-MAD, 6 runs (107 atoms): 2,102 to 2,209 s each on 4 vCPUs (AMD EPYC).", "r²SCAN relaxation of the glass in our DFT code, 6 runs (107 atoms): 176 to 230 s each on 16 vCPUs (AMD EPYC, Intel Xeon).", "levels of the glass in our DFT code, once with HSE06 and twice with dielectric-dependent PBE0, 6 runs (107 atoms): 232 to 495 s each on 16 vCPUs (AMD EPYC, Intel Xeon).", "melt and quench of the insulator on the channel with PET-MAD, 10 runs (280 atoms): 1,139 to 3,876 s each on 16 vCPUs (AMD EPYC).", "r²SCAN relaxation of the stack in our DFT code, 10 runs (376 atoms): 168 to 391 s each on 16 vCPUs (AMD EPYC)."]}